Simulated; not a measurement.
{"formula": "Fe(OH)Br", "space_group": "C2/m", "property": "band gap", "method": {"name": "HSE06, without phonons or spin–orbit coupling", "program": "dft", "known_error": "In our tests on 44 magnetic insulators of 3d metals, HSE06 missed the measured gap, mostly an edge of absorption, by 0.7 eV on average, and was usually too wide."}, "notes": ["Whether the gap is direct is judged in the zone of the magnetic cell, which is twice as large as the crystal's primitive cell and folds its bands.", "Excitations within a partly filled d shell can absorb light far below this gap.", "The remaining notes are on the crystal's structure and ground state.", "r²SCAN+U+rVV10 can choose the wrong magnetic order, or give one to a crystal that really has none."], "caution": "The crystal's structure or ground state is in some doubt; see the notes after the results.", "structure": {"cell": {"a": 11.76, "b": 3.548, "c": 5.993, "beta": 109.72}, "sites": [["Fe", "4i", 0.238, 0, 0.2733], ["O", "4i", 0.3325, 0, 0.6489], ["H", "4i", 0.4199, 0, 0.6996], ["Br", "4i", 0.1069, 0, 0.8192]], "relaxed_in": "r²SCAN+U+rVV10 (U = 2.5 eV on Fe)", "starting_structure": "a calculated one, made by putting other elements into a structure from the Materials Project or the Crystallography Open Database and relaxing it with the learned potential PET-OMat"}, "values": {"band_gap_eV": 3.88, "gap_type": "indirect", "least_direct_gap_eV": 3.92, "sizes_of_the_largest_moments_within_atomic_spheres_μB": {"Fe": 3.44}}, "ground_state": {"method": "r²SCAN+U+rVV10", "program": "dft", "energy_above_hull_meV_per_atom": 0, "band_gap_eV": 3.31, "magnetic_order": "antiferromagnetic"}, "notes_on_the_results": {"notes": ["The remaining notes are on the crystal's structure and ground state.", "The lowest calculated mixture of competing phases rests on the fitted energy of Fe, with which that metal's compounds are usually off by 0.1 eV for each of its atoms, and seldom by over 0.3. Alloys and other metal-rich compounds of Fe are left out in r²SCAN+U+rVV10, and one of them might lower the mixture."]}, "run_times": {"this_property": ["HSE06 single point with band energies (16 atoms, 24 k-points, bands at 7 k-points, spin-polarised): 31 s on 16 vCPUs (AMD EPYC)."]}}